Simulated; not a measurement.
{"formula": "UO2(O2)·4H2O", "space_group": "C2/c", "property": "lattice thermal conductivity", "of": {"temperature_K": 300}, "method": {"name": "the phonons' Boltzmann equation with three-phonon, four-phonon and isotope scattering, and wave-like tunnelling between branches, on forces from r²SCAN+rVV10", "program": "The DFT code, phono3py 4.13 and FourPhonon 1.3, with our own scripts for the force constants", "known_error": "In our tests near 300 K, some in PBEsol, crystals that were too anharmonic for this method or had imaginary modes came out at 0.3 to 4 times the measured value."}, "notes": ["Wavevectors q are in the reciprocal axes of the conventional cell.", "The vibrations are calculated without spin–orbit coupling, which can shift them with such heavy atoms.", "The remaining notes are on the crystal's structure and ground state.", "Where empty 5f levels set the gap, that in r²SCAN+rVV10 can be far narrower than a hybrid functional's, and we haven't tested it against measurement.", "With spin–orbit coupling a gap in r²SCAN+rVV10 is usually too narrow, so it needn't be nearer the real one than the gap without."], "caution": "Some of these results are doubtful; see the notes after them.", "values": {"conductivity_W_per_m_K": null}, "structure": {"cell": {"a": 13.683, "b": 6.575, "c": 8.521, "beta": 123.86}, "sites": [["U", "4a", 0, 0, 0], ["O", "8f", 0.0167, 0.2564, 0.086], ["O", "8f", 0.0634, 0.1187, 0.8063], ["O", "8f", 0.1589, 0.4884, 0.955], ["O", "8f", 0.2084, 0.0621, 0.674], ["H", "8f", 0.0971, 0.4161, 0.4305], ["H", "8f", 0.1187, 0.3597, 0.8945], ["H", "8f", 0.2594, -0.0452, 0.1261], ["H", "8f", 0.2408, 0.4566, 0.1871]], "relaxed_in": "r²SCAN+rVV10", "starting_structure": "a measured one from the Crystallography Open Database"}, "ground_state": {"method": "r²SCAN+rVV10", "program": "dft", "energy_above_hull_meV_per_atom": 18, "magnetic_order": "none"}, "notes_on_the_results": {"notes": ["The conductivity isn't settled, since the calculation gives its phonons a mean width of 15.9% of their frequencies, counting none as over 100%, which is too wide for the method, whose limit is 8%. That width may be the method's error, since the crystal has stiff bonds, with phonons up to 3554 cm⁻¹, and where such bonds swing, as in a molecular ion, this method can overstate four-phonon scattering. Without four-phonon scattering, whose calculated rates are unsure once they are so high, the mean width would be 3.7%. The fitted force constants give no imaginary phonon.", "Much of the heat would pass by tunnelling between modes, which this method overestimates in a crystal of weakly bound layers, chains or molecules. The solution itself came to 1.62 W/(m K), as a mean over directions. That and the figures below may be far off, and count as no values. In our tests, crystals that were too anharmonic mostly came out at 0.4 to 0.9 times their measured conductivities, but CuI at 4 times. The force constants were fitted to the forces in 70 randomly displaced supercells, with Born charges found by perturbation theory with r²SCAN.", "By direction, the solution came to 1.68 W/(m K) along a, 1.29 along b and 2.19 along c, and its principal values are 1.29, 1.37 and 2.19. The lowest lies along b. The lowest isn't settled, since much of it is tunnelling between modes, which this method overestimates across weakly bound layers or chains. The middle principal value, 1.37, may be too high, since 56% of it is tunnelling between modes, which this method overestimates across weakly bound chains or molecules.", "The heat capacity is 2.33 MJ/(m³ K). In displacements as large as classical thermal motion's, the cubic forces are 21% of the harmonic ones. The strongest bonds set that figure, which says little of a loosely held atom. Over all the modes, most of which carry little heat, the phonons' widths are on average 15.9% of their frequencies, and would be 3.7% without four-phonon scattering. Four-phonon collisions make 37% of the scattering of those that carry the heat.", "Half of the heat is carried by phonons below 36 cm⁻¹, and nine tenths below 157, in a spectrum that reaches 3554 and whose widest gap runs from 1699 to 3138. Half is carried by free paths of over 12 nm, in modes that hold 0.74% of the heat capacity. Half is carried by phonons that are faster than 1.9 km/s, and half by those that live longer than 5.5 ps. These medians follow whichever modes still carry the heat, so more scattering can raise them.", "By frequency, in steps of 50 cm⁻¹ from zero, the shares of the heat are 75, 11, 3, 2, 2 and 2%, with 5% above 300. By branch, counted from the lowest at each wavevector, the first 6 carry 19, 41, 17, 4, 4 and 0%, and the other 96 together 16%.", "These are the 8 modes with the largest shares of the heat on this mesh of 150 wavevectors, each with its number of equivalent wavevectors, its frequency, speed and lifetime, and their joint share: branch 2 at q = (1/3, 0, 0), ×2, 23 cm⁻¹, 2.3 km/s, 32 ps, 5.9%; branch 2 at q = (1/3, 0, −1/5), ×2, 21 cm⁻¹, 2.3 km/s, 28 ps, 5.1%; branch 2 at q = (0, 0, 1/5), ×2, 20 cm⁻¹, 2.1 km/s, 31 ps, 5.0%; branch 3 at q = (0, 1/5, 0), ×2, 27 cm⁻¹, 2.4 km/s, 13 ps, 3.1%; branch 2 at q = (0, 1/5, 1/5), ×4, 26 cm⁻¹, 2.0 km/s, 12 ps, 2.9%; branch 2 at q = (1/3, 1/5, −1/5), ×4, 26 cm⁻¹, 2.0 km/s, 11 ps, 2.8%; branch 1 at q = (0, 1/5, 1/5), ×4, 23 cm⁻¹, 1.9 km/s, 11 ps, 2.6%; branch 1 at q = (0, 1/5, 0), ×2, 12 cm⁻¹, 1.4 km/s, 30 ps, 2.5%. The modes nearest Γ also stand for the longer waves that the mesh misses, so their shares, and those of the lowest frequencies, depend on the mesh. The four-phonon rates are sampled at random, so the lifetime and share of a mode that is scattered mostly that way can be far off.", "It would be 44% higher without four-phonon scattering, the same with one isotope of each element, and the same by relaxation times. Tunnelling between modes gives 48% of it, or 0.77 W/(m K), which is left out of the shares of the heat above. Our own correction for the longest sound waves, which phono3py's mesh samples poorly, gives 10% of the conductivity. In grains of 100 nm, whose walls scatter every phonon, it is 1.47 W/(m K), or 91% as much. That includes 0.77 W/(m K) of tunnelling, which was calculated again with the walls' scattering added to the modes' widths. Of the heat in those grains, tunnelling aside, half is carried below 39 cm⁻¹ and nine tenths below 205, and the lowest three branches carry 72%. Tunnelling isn't calculated again for the mean values without four-phonon scattering and with one isotope of each element, but is held at 0.77 W/(m K).", "By the fitted force constants, the lowest optical mode at Γ is 61 cm⁻¹, with 75% of its kinetic energy on U and 24% on O; and the lowest mode of the waves that double the cell, at q = (1/2, 1/2, 0), is 28 cm⁻¹, with 66% of its kinetic energy on U and 32% on O. Under 40 cm⁻¹ the fit can be off by tens of cm⁻¹, and can hide a weak instability. A mode can be low because its atoms are heavy, so these shares needn't show which atom is held most loosely.", "At 300 K its phonons are strongly damped. Heat then also shifts their frequencies, which is left out, and can change the value by a third or more. The widths and the four-phonon share may be too high, and the conductivity too low, since the crystal has stiff bonds, with phonons up to 3554 cm⁻¹, and where such bonds swing, as in a molecular ion, this method can overstate four-phonon scattering. Hydrogen's zero-point motion is large, and its effect on the force constants is left out. In our test, r²SCAN gave LiH 1.5 times its measured conductivity, and NaH 3 times a pressed pellet's.", "A separate calculation of its harmonic spectrum, by frozen waves, found no imaginary mode at its own wavevectors."]}, "run_times": {"this_property": ["Drawing of randomly displaced supercells: 4 s on 4 vCPUs (AMD EPYC).", "r²SCAN+rVV10 single point, 74 runs: from 6 s (102 atoms, 4 k-points) to 32 s (170 atoms, 2×2×2 k-mesh) on 16 vCPUs, summing to 18 min.", "r²SCAN DFPT permittivity and Born charges with their ground state (34 atoms, 48 k-points, 4×4×4 k-mesh for the field's response in a reduced basis): 3.1 min on 16 vCPUs (AMD EPYC).", "phono3py and FourPhonon, phonon Boltzmann transport with three-phonon scattering and randomly sampled four-phonon processes, after a fit of force constants to given forces (34 atoms, 150 three-phonon q-points): 12 min on 16 vCPUs (AMD EPYC).", "Together these used 8.9 vCPU-hours."]}}